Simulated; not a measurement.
{"formula": "CsKPbBr4", "space_group": "I4mm", "property": "refractive index and optical absorption", "method": {"name": "r²SCAN with spin–orbit coupling, by independent particles, with the shift that would give HSE06's gap without the coupling, and without excitons, local fields or phonons", "program": "dft", "known_error": "In our tests it missed 15 measured gaps of compounds of Tl, Pb or Bi by 0.4 eV on average, mostly too low, and eight refractive indices were 4% too high."}, "notes": ["Each transition is smeared by 0.1 eV, which limits how well an onset is placed.", "If this is a halide perovskite, its gap with the coupling is far too narrow: in our tests by 0.5 eV with germanium, and in static cubic cells by 1.1 to 2.1 with tin and 1.5 with lead.", "The remaining notes are on the crystal's structure and ground state.", "Without spin–orbit coupling, the gap in r²SCAN+rVV10 of a halide of Tl or Pb is typically about 10% too narrow.", "With spin–orbit coupling a gap in r²SCAN+rVV10 is usually too narrow, so it needn't be nearer the real one than the gap without."], "values": {"refractive_index_at_long_wavelengths": 1.93, "electronic_permittivity": 3.73, "refractive_index_at_589_nm": 2.15, "refractive_index_at_589_nm_by_polarisation": {"across c": 2.23, "along c": 1.97}, "birefringence_at_long_wavelengths": 0.093, "birefringence_at_589_nm": 0.268, "abbe_number": null, "onset_of_direct_absorption_at_1_per_μm_eV": 1.99, "onset_above_band_gap_eV": 0.0, "onset_of_direct_absorption_at_10_per_μm_eV": 3.26, "direct_absorption_at_589_nm_per_μm": 4.7, "efficiency_of_an_ideal_solar_cell_0.5_μm_thick_by_direct_absorption_percent": 22.8}, "structure": {"cell": {"a": 5.82, "c": 17.342}, "sites": [["Cs", "2a", 0, 0, 0], ["K", "2a", 0, 0, 0.2733], ["Pb", "2a", 0, 0, 0.6347], ["Br", "2a", 0, 0, 0.4593], ["Br", "2a", 0, 0, 0.803], ["Br", "4b", 0, 0.5, 0.1462]], "relaxed_in": "r²SCAN+rVV10", "starting_structure": "a calculated one from the Alexandria database"}, "ground_state": {"method": "r²SCAN+rVV10", "program": "dft", "energy_above_hull_meV_per_atom": 86, "magnetic_order": "none"}, "notes_on_the_results": {"notes": ["Every transition is moved up by 0.29 eV, which without the coupling would make the least direct gap 2.87 eV, as in HSE06. The coupling narrows r²SCAN's least direct gap by 0.88 eV, to 1.71 eV, which the shift makes 1.99 eV. It narrows r²SCAN's band gap by 0.88 eV, and the same change turns the 2.87 eV in HSE06 into 1.99 eV.", "Some polarisation reaches 1 per μm at 1.99 eV, and at 2.77 eV all of them do, a spread of 0.78 eV. By axis, it is first reached at 1.99 eV across c and 2.77 eV along c.", "Up to 9 eV, the mean ε₂, smoothed by 0.1 eV, has peaks of 2.5 at 3.6 eV, 3.0 at 5.2 eV and 2.5 at 6.1 eV.", "Light of 589 nm lies above the direct gap, so the index there is the real part of a complex one, which we haven't tested and which can change fast with the wavelength. The mean index doesn't rise from 656 nm to 486, where it is 2.16 and 2.08, so it has no Abbe number.", "Sunlight (AM1.5G) offers 14.8 mA/cm² above the band gap of 1.99 eV, of which a film 500 nm thick on a mirror, with no reflection at its front, absorbs 14.7. With only the radiative loss of a perfect absorber with that gap, a film's efficiency would be 22.8%.", "Without the coupling, by the same functional and shift, absorption would reach 1 per μm at 2.87 eV, which is at its band gap of 2.87 eV; the spread between polarisations would be 1.09 eV; the index at 589 nm would be 1.98; the Abbe number would be 8.4; a film's efficiency would be 6.2%."]}, "run_times": {"this_property": ["r²SCAN single point, 2 runs (7 atoms): 11 s (32 k-points) and 14 s (147 k-points) on 4 vCPUs (Intel Xeon).", "r²SCAN single point with band energies, 2 runs (7 atoms, 32 k-points): 17 s (bands at 14 k-points) and 26 s (bands at 41 k-points) on 4 vCPUs (Intel Xeon).", "HSE06 single point with band energies (7 atoms, 32 k-points, bands at 1 k-point): 13 s on 16 vCPUs (Intel Xeon).", "r²SCAN+SOC single point with band energies (7 atoms, 32 k-points, with a search for the band edges over many further k-points): 16 s on 16 vCPUs (Intel Xeon).", "r²SCAN+SOC single point with independent-particle optics (7 atoms, 75 k-points, 9,375-point k-mesh for the optics, 160 bands): 10 min on 16 vCPUs (Intel Xeon).", "r²SCAN single point with independent-particle optics (7 atoms, 75 k-points, 9,375-point k-mesh for the optics, 80 bands): 94 s on 16 vCPUs (AMD EPYC).", "r²SCAN single point with independent-particle optics (7 atoms, 75 k-points, 80 bands, k·p interpolation between the k-points): 63 s on 4 vCPUs (Intel Xeon).", "Together these used 3.5 vCPU-hours."]}}